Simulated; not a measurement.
{"material": "AlN with Mg on 2.08% of the cation sites and O on 2.08% of the anion sites, stress-free", "series": ["Wurtzites with 1 Mg on cation sites and 1 O on anion sites, in a cell of 48 formula units, stress-free: the host changes", "AlN with 1 X on cation sites and 1 O on anion sites, in a cell of 48 formula units, stress-free: the element X changes", "AlN with n Mg on cation sites and n O on anion sites, in a cell of 48 formula units, stress-free: the number n changes"], "method": "Plane-wave PAW DFT in our DFT code, with static nuclei, in a neutral periodic cell of 48 formula units, Al47MgN47O. Structures were searched with the learned potential PET-MAD, which also proposed the steps, and relaxed on r²SCAN+rVV10's forces at the k-point (¼, ¼, ¼). Values in r²SCAN, PBEsol and LDA are each relaxed again in that functional, on its own lattice, and HSE06's are single points on the r²SCAN+rVV10 structures. Energies, gaps and charges are taken on four k-points that include Γ, after a search for lower electronic states, which also tries spin in the main method, and in the others if the gap is narrow. A gap is between the last filled and the first empty level there, a defect's included. The smooth cutoff is centred at 570 eV, or 510 eV in HSE06. The cell's size and c/a are free, and it keeps its hexagonal shape. The cations are in one fixed quasi-random arrangement. Coordinations are Hoppe's effective ones, with their weighted bond lengths. The dopants' and vacancies' sites aren't searched again in the reversed state, so it can differ in energy. Uniform reversal is a climbing elastic band on which the columns of atoms along c are held in step. The atoms are otherwise free. A barrier is its top over the starting state. That top wasn't tested for a second unstable direction, so a lower way may lie beside it. The polarisation is half the charge that a reversal moves along c, by Berry phases. Those phases, and the images' and the reversed state's energies, are at (¼, ¼, ¼). The steepest slope is the field along c at which the band's own path would run downhill throughout. Nothing is relaxed in a field, so it only estimates the intrinsic coercive field. Real films switch by nuclei and moving walls, at lower fields. The free path holds no atoms, and its barrier depends on the cell's size. It was searched with PET-MAD, on which its way between the saddles rests. The other methods have only the saddle that is highest in the main one.", "known_errors": ["The checks against measurements give mean differences, for r²SCAN+rVV10 unless another method is named. Our marks were set beforehand. A value's is in brackets, and changes between compositions or stresses have to be within 50% of their size, with 80% going the right way.", "The polarisation, against the remanent one of AlScN, AlBN, AlYN, AlGdN, GaScN and ZnMgO films: 7% off on 15 values (mark 10%); the changes are 37% off; 6 of 6 go the right way. This met our marks.", "The steepest slope of a uniform reversal's energy against its polarisation, in stress-free cells, against alloy films' coercive fields: 4.0 times as large on 9 values (mark 50%). This missed our marks. In clamped AlScN it's 6 times. Films switch by nuclei and moving walls.", "That slope's relative changes, against those of coercive fields: the changes are 39% off; 12 of 14 go the right way. This met our marks.", "Barriers have no measured values. Other dopants weren't checked, nor the effects of vacancies.", "VASP's r²SCAN+rVV10 differs by 1% on 6 barriers (of 228 meV per formula unit on average).", "In undoped crystals, on 24 barriers (of 409 meV per formula unit on average), the differences from the RPA are 3% for r²SCAN+rVV10, 4% for r²SCAN, 8% for PBEsol, 4% for LDA and 2% for HSE06.", "The free path is searched twice, the second time harder, and the lower sound one is kept. ", "Our DFT code warns that the Berry phases' mesh is coarse, but 2×2×4 k-points changed 7 polarisations by 0.2% at most.", "Another quasi-random arrangement of the dopants changed 12 uniform barriers by 4% on average, and 19 meV per formula unit at most."], "starting_state": {"r²SCAN+rVV10": {"a_A": 3.108, "c_A": 4.974, "c_over_a": 1.601, "mean_u": 0.382, "least_and_most_buckling_of_a_column_A": [0.51, 0.61], "volume_per_cation_site_A3": 20.8, "by_element": {"Al": {"coordination": 4.0, "bond_A": 1.888, "bader_charge_e": 2.5}, "Mg": {"coordination": 4.0, "bond_A": 2.02, "bader_charge_e": 1.7}, "N": {"coordination": 4.0, "bond_A": 1.889, "bader_charge_e": -2.5}, "O": {"coordination": 3.8, "bond_A": 1.922, "bader_charge_e": -1.79}}}, "gap_eV": {"r²SCAN+rVV10": 4.71, "HSE06": 5.46}}, "uniform_reversal": {"by the layered hexagonal structure": {"motion": "Each buckled layer flattens, and buckles the other way.", "barrier_meV_per_formula_unit": {"r²SCAN+rVV10": 213.7, "r²SCAN": 222.3, "PBEsol": 183.2, "LDA": 182.1, "HSE06": 211.6}, "polarisation_uC_per_cm2": {"r²SCAN+rVV10": 133.3, "r²SCAN": 133.1, "PBEsol": 132.1, "LDA": 134.3}, "steepest_slope_as_a_field_there_and_back_MV_per_cm": {"r²SCAN+rVV10": [30.6, 30.5], "r²SCAN": [31.2, 31.2], "PBEsol": [26.7, 26.7], "LDA": [27.1, 27.0]}, "reversed_state's_energy_meV_per_formula_unit": {"r²SCAN+rVV10": 0.0, "r²SCAN": 0.0, "PBEsol": 0.0, "LDA": 0.0}, "r²SCAN+rVV10": {"anions'_mean_travel_against_the_cations_A": 1.174, "effective_charge_of_an_anion_over_that_travel_e": -2.95, "images": {"charge_switched_uC_per_cm2": [0.0, 8.5, 20.1, 37.3, 63.6, 96.8, 133.6, 170.0, 203.2, 228.6, 246.2, 258.1, 266.6], "energy_meV_per_formula_unit": [0.0, 18.0, 62.7, 126.7, 190.2, 213.9, 206.2, 213.9, 189.9, 128.6, 64.0, 18.0, 0.0], "largest_force_left_eV_per_A": 0.07}}, "top": {"r²SCAN+rVV10": {"a_A": 3.264, "c_A": 4.259, "c_over_a": 1.305, "mean_u": 0.5304, "least_and_most_buckling_of_a_column_A": [-0.13, -0.11], "volume_per_cation_site_A3": 19.65, "by_element": {"Al": {"coordination": 4.3, "bond_A": 1.924, "bader_charge_e": 2.52}, "Mg": {"coordination": 4.7, "bond_A": 2.046, "bader_charge_e": 1.71}, "N": {"coordination": 4.3, "bond_A": 1.925, "bader_charge_e": -2.52}, "O": {"coordination": 3.8, "bond_A": 1.92, "bader_charge_e": -1.78}}}, "gap_eV": {"r²SCAN+rVV10": 3.87, "HSE06": 4.6}}}}, "lowest_free_path_found": {"search": "PET-MAD relaxed 10 paths, towards 1 reversed state. The one that was kept, by its r²SCAN+rVV10 top, began as the route by the layered hexagonal structure, taken by single columns. It has 21 high summits in PET-MAD, of which r²SCAN+rVV10 refined 1.", "barrier_meV_per_formula_unit": {"r²SCAN+rVV10": 88.8, "r²SCAN": 85.2, "PBEsol": 86.9, "LDA": 90.1, "HSE06": 85.9}, "r²SCAN+rVV10": {"barrier_eV_per_cell": 4.26, "barrier_over_the_lowest_uniform_one": 0.42, "columns_at_the_top": {"under a fifth of the way": 15, "on their way": 1, "over four fifths of the way": 8}}, "top": {"r²SCAN+rVV10": {"a_A": 3.117, "c_A": 5.041, "c_over_a": 1.617, "mean_u": 0.4627, "least_and_most_buckling_of_a_column_A": [-0.63, 0.62], "volume_per_cation_site_A3": 21.21, "by_element": {"Al": {"coordination": 3.9, "bond_A": 1.884, "bader_charge_e": 2.5}, "Mg": {"coordination": 4.0, "bond_A": 2.007, "bader_charge_e": 1.71}, "N": {"coordination": 3.9, "bond_A": 1.885, "bader_charge_e": -2.5}, "O": {"coordination": 3.9, "bond_A": 1.915, "bader_charge_e": -1.78}}}, "gap_eV": {"r²SCAN+rVV10": 4.11, "HSE06": 4.84}}}, "changes": {"from": "AlN, stress-free", "the barrier to uniform reversal by the layered hexagonal structure, in meV per formula unit": {"r²SCAN+rVV10": -12.5, "r²SCAN": -12.5, "PBEsol": -11.3, "LDA": -12.0, "HSE06": -12.0, "methods_agree_on_the_sign": "yes"}, "the barrier on the lowest free path found, in meV per formula unit": {"r²SCAN+rVV10": -6.2, "r²SCAN": -6.2, "PBEsol": -5.6, "LDA": -5.9, "HSE06": -6.1, "methods_agree_on_the_sign": "yes"}, "the polarisation that reverses by the layered hexagonal structure, in μC/cm²": {"r²SCAN+rVV10": -1.7, "r²SCAN": -1.6, "PBEsol": -1.7, "LDA": -1.7, "methods_agree_on_the_sign": "yes"}}, "r²SCAN+rVV10_structure_at_the_top_by_the_layered_hexagonal_structure": {"cell_A": [[9.793, 0.0, 0.0], [0.0, 11.309, 0.0], [0.0, 0.0, 8.519]], "fractional_positions": {"Al": "0.9973 0.0012 0.9588; 0.1678 0.2499 0.9647; 0.0009 0.1661 0.2138; 0.1665 0.4176 0.2117; 0.9976 0.0002 0.4669; 0.1666 0.2532 0.4610; 0.0010 0.1681 0.7122; 0.1664 0.4171 0.7140; 0.9998 0.4999 0.9635; 0.1663 0.7471 0.9586; 0.0000 0.6677 0.2138; 0.1670 0.9166 0.1974; 0.9992 0.5000 0.4623; 0.1650 0.7475 0.4671; 0.9982 0.6661 0.7121; 0.1669 0.9167 0.7295; 0.3371 0.0019 0.9625; 0.4993 0.2501 0.9640; 0.3329 0.1663 0.2182; 0.5000 0.4170 0.2126; 0.5006 0.2518 0.4617; 0.3333 0.1679 0.7068; 0.5004 0.4165 0.7131; 0.3335 0.5003 0.9627; 0.5002 0.7508 0.9648; 0.3328 0.6674 0.2141; 0.4993 0.9164 0.2181; 0.3334 0.5000 0.4631; 0.5028 0.7482 0.4608; 0.3351 0.6665 0.7119; 0.5009 0.9159 0.7068; 0.6658 0.9999 0.9645; 0.8335 0.2495 0.9628; 0.6670 0.1670 0.2121; 0.8338 0.4160 0.2125; 0.6677 0.9998 0.4612; 0.8334 0.2495 0.4630; 0.6663 0.1665 0.7136; 0.8334 0.4163 0.7133; 0.6670 0.4994 0.9633; 0.8333 0.7504 0.9635; 0.6671 0.6658 0.2112; 0.8343 0.9169 0.2135; 0.6676 0.4995 0.4624; 0.8319 0.7498 0.4623; 0.6665 0.6660 0.7144; 0.8318 0.9165 0.7123", "Mg": "0.3317 0.9993 0.4644", "N": "0.0037 0.9983 0.2326; 0.1653 0.2515 0.2263; 0.0014 0.1665 0.4778; 0.1655 0.4190 0.4787; 0.0001 0.0003 0.7239; 0.1664 0.2508 0.7299; 0.0001 0.1656 0.9786; 0.1667 0.4175 0.9776; 0.9998 0.5010 0.2274; 0.1663 0.7532 0.2330; 0.9984 0.6665 0.4779; 0.9994 0.5004 0.7289; 0.1666 0.7495 0.7235; 0.0005 0.6671 0.9785; 0.1644 0.9153 0.9688; 0.3294 0.9980 0.2218; 0.5012 0.2506 0.2271; 0.3326 0.1767 0.4757; 0.5010 0.4183 0.4780; 0.3330 0.9998 0.7313; 0.5003 0.2503 0.7290; 0.3336 0.1675 0.9807; 0.4997 0.4174 0.9782; 0.3330 0.5006 0.2285; 0.5005 0.7481 0.2262; 0.3335 0.6676 0.4777; 0.5095 0.9110 0.4756; 0.3336 0.5004 0.7278; 0.5002 0.7493 0.7300; 0.3320 0.6671 0.9787; 0.5010 0.9163 0.9808; 0.6682 0.0006 0.2268; 0.8343 0.2494 0.2284; 0.6669 0.1666 0.4784; 0.8338 0.4160 0.4780; 0.6668 0.0001 0.7294; 0.8339 0.2497 0.7279; 0.6670 0.1670 0.9777; 0.8338 0.4160 0.9783; 0.6675 0.4995 0.2272; 0.8331 0.7502 0.2275; 0.6680 0.6648 0.4787; 0.8341 0.9162 0.4779; 0.6673 0.4994 0.7290; 0.8332 0.7503 0.7288; 0.6674 0.6663 0.9775; 0.8342 0.9171 0.9784", "O": "0.1544 0.9102 0.4883"}}, "run_times": ["one route's r²SCAN+rVV10 relaxations and elastic bands in our DFT code, with starts and steps from PET-MAD (96 atoms): 682 s on 8 vCPUs (Intel Xeon).", "a search for paths with PET-MAD, and its r²SCAN+rVV10 saddles in our DFT code, 2 runs (96 atoms): 1,753 to 3,604 s each on 16 vCPUs (AMD EPYC).", "r²SCAN+rVV10 single points in our DFT code, with a search for lower electronic states and Bader charges (96 atoms): 793 s on 8 vCPUs (Intel Xeon).", "the phases, bands and saddle relaxed again in r²SCAN, in our DFT code, with steps from PET-MAD (96 atoms): 468 s on 8 vCPUs (Intel Xeon).", "r²SCAN single points in our DFT code, with a search for lower electronic states (96 atoms): 219 s on 8 vCPUs (Intel Xeon).", "the phases, bands and saddle relaxed again in PBEsol, in our DFT code, with steps from PET-MAD (96 atoms): 295 s on 8 vCPUs (Intel Xeon).", "PBEsol single points in our DFT code, with a search for lower electronic states (96 atoms): 197 s on 8 vCPUs (Intel Xeon).", "the phases, bands and saddle relaxed again in LDA, in our DFT code, with steps from PET-MAD (96 atoms): 349 s on 8 vCPUs (Intel Xeon).", "LDA single points in our DFT code, with a search for lower electronic states (96 atoms): 174 s on 8 vCPUs (Intel Xeon).", "HSE06 single points in our DFT code, with a search for lower electronic states (96 atoms): 721 s on 16 vCPUs (AMD EPYC).", "r²SCAN+rVV10 single points in our DFT code, with a search for lower electronic states and Berry phases (96 atoms): 295 s on 8 vCPUs (Intel Xeon).", "r²SCAN single points in our DFT code, with a search for lower electronic states and Berry phases (96 atoms): 205 s on 8 vCPUs (Intel Xeon).", "PBEsol single points in our DFT code, with a search for lower electronic states and Berry phases (96 atoms): 210 s on 8 vCPUs (Intel Xeon).", "LDA single points in our DFT code, with a search for lower electronic states and Berry phases (96 atoms): 134 s on 8 vCPUs (Intel Xeon)."]}